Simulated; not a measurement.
{"formula": "Sr2Ag(BO3)2", "space_group": "C2/m", "property": "lattice thermal conductivity", "of": {"temperature_K": 600}, "method": {"name": "the phonons' Boltzmann equation with three-phonon, four-phonon and isotope scattering but none by spins, and wave-like tunnelling between branches, on forces from r²SCAN", "program": "The DFT code, phono3py 4.13 and FourPhonon 1.3, with our own scripts for the force constants", "known_error": "In our test of r²SCAN near 300 K on 7 crystals with such strongly damped phonons, it was typically a factor of 1.4 from the measured value, and mostly too low. None of those was a metal or a magnet, or held hydrogen."}, "notes": ["The crystal is taken as perfectly ordered, and any mixing of its elements on one kind of site, as in a solid solution, would usually lower the conductivity, and greatly if their masses differ widely.", "The conductivity is a mean over directions, for the perfect lattice as it is at 0 K, whether or not that survives to this temperature.", "The strongest bonds set the cubic forces' share, which says little of a loosely held atom.", "The carriers' medians are weighted by the heat that each mode carries, and that of the free path needn't be the product of the other two. These medians follow whichever modes still carry the heat, so more scattering can raise them.", "The carriers' speed along a direction is only its part that way, and the figures that name no direction are of the mean.", "Branches are counted from the lowest at each wavevector.", "The phonons' mesh has 810 wavevectors, and a listed mode's share of the heat is that of all its equivalent wavevectors together. The modes nearest Γ also stand for the longer waves that the mesh misses, so their shares, and those of the lowest frequencies, depend on the mesh. The four-phonon rates are sampled at random, so the lifetime and share of a mode that is scattered mostly that way can be far off.", "Tunnelling between branches is in the conductivity, and is left out of the shares of the heat and of the medians.", "An element's sites are numbered in the order in which the structure lists them.", "The heat capacity and the diffusivity too are the vibrations' alone.", "Wavevectors q are in the reciprocal axes of the conventional cell.", "The remaining notes are on the crystal's structure and ground state.", "r²SCAN can choose the wrong magnetic order, or give one to a crystal that really has none."], "caution": "Some of these results are doubtful; see the notes after them.", "structure": {"cell": {"a": 9.93, "b": 5.082, "c": 6.097, "beta": 115.68}, "sites": [["Ag", "2a", 0, 0, 0], ["Sr", "4i", 0.1996, 0, 0.7], ["B", "4i", 0.4793, 0, 0.2474], ["O", "4i", 0.3291, 0, 0.1569], ["O", "8j", 0.0641, 0.27, 0.2985]], "relaxed_in": "r²SCAN", "starting_structure": "a calculated one, made by putting other elements into a structure from the Materials Project or the Crystallography Open Database and relaxing it with the learned potential PET-OMat"}, "values": {"conductivity_W_per_m_K": 1.4, "conductivity_by_axis_W_per_m_K": {"a": 0.81, "b": 1.8, "c": 1.6}, "principal_conductivities_W_per_m_K": [0.8, 1.6, 1.8], "isotopically_pure_conductivity_W_per_m_K": 1.4, "conductivity_in_100_nm_grains_W_per_m_K": 1.3, "conductivity_by_axis_within_one_100_nm_grain_W_per_m_K": {"a": 0.77, "b": 1.7, "c": 1.4}, "frequency_below_which_heat_is_carried_in_100_nm_grains_cm-1": {"50%": 71, "90%": 325}, "percent_of_heat_by_the_lowest_three_branches_in_100_nm_grains": 64, "lattice_thermal_diffusivity_mm2_per_s": 0.49, "isochoric_heat_capacity_MJ_per_m3_K": 2.88, "heat_carriers": {"median_free_path_nm": 3.9, "median_speed_km_per_s": 2.4, "median_lifetime_ps": 1.5, "percent_of_heat_capacity_that_carries_half_the_heat": 1.5}, "heat_carriers_along_the_best_direction": {"median_speed_km_per_s": 2.2, "median_lifetime_ps": 0.83, "percent_of_heat_capacity_that_carries_half_the_heat": 2.1}, "heat_carriers_along_the_worst_direction": {"median_speed_km_per_s": 1.4, "median_lifetime_ps": 1.5, "percent_of_heat_capacity_that_carries_half_the_heat": 0.65}, "frequency_below_which_heat_is_carried_cm-1": {"50%": 65, "90%": 320}, "percent_of_heat_by_frequency_cm-1": {"0 to 50": 34, "50 to 100": 35, "100 to 150": 11, "150 to 200": 3, "200 to 250": 2, "250 to 300": 3, "300 to 350": 4, "350 to 400": 4, "over 400": 3}, "percent_of_heat_by_branch": {"1": 15, "2": 26, "3": 26, "4": 4, "5": 3, "6": 2, "7 to 33": 24}, "modes_that_carry_the_most_heat": [{"branch": 3, "at": "q = (0, 0, 1/9)", "equivalent_wavevectors": 2, "frequency_cm-1": 38, "speed_km_per_s": 5.6, "lifetime_ps": 8.7, "percent_of_heat": 3.4}, {"branch": 2, "at": "q = (0, 1/9, 1/9)", "equivalent_wavevectors": 4, "frequency_cm-1": 34, "speed_km_per_s": 3.3, "lifetime_ps": 8.3, "percent_of_heat": 2.1}, {"branch": 1, "at": "q = (0, 0, 1/9)", "equivalent_wavevectors": 2, "frequency_cm-1": 16, "speed_km_per_s": 2.4, "lifetime_ps": 28, "percent_of_heat": 2.0}, {"branch": 3, "at": "q = (1/5, 0, −1/9)", "equivalent_wavevectors": 2, "frequency_cm-1": 34, "speed_km_per_s": 4.5, "lifetime_ps": 7.1, "percent_of_heat": 2.0}, {"branch": 3, "at": "q = (0, 1/9, 0)", "equivalent_wavevectors": 2, "frequency_cm-1": 48, "speed_km_per_s": 6.2, "lifetime_ps": 3.0, "percent_of_heat": 1.8}, {"branch": 2, "at": "q = (1/5, 1/9, 0)", "equivalent_wavevectors": 4, "frequency_cm-1": 29, "speed_km_per_s": 2.9, "lifetime_ps": 8.3, "percent_of_heat": 1.6}, {"branch": 3, "at": "q = (0, 1/9, 1/9)", "equivalent_wavevectors": 4, "frequency_cm-1": 58, "speed_km_per_s": 5.5, "lifetime_ps": 2.2, "percent_of_heat": 1.6}, {"branch": 2, "at": "q = (1/5, 1/9, −1/9)", "equivalent_wavevectors": 4, "frequency_cm-1": 33, "speed_km_per_s": 3.0, "lifetime_ps": 6.7, "percent_of_heat": 1.5}], "heat_capacity_weighted_anharmonic_linewidth_percent_of_frequency": 7.9, "that_linewidth_without_four_phonon_scattering_percent": 5.0, "cubic_forces_at_classical_thermal_displacements_percent_of_harmonic": 21, "four_phonon_percent_of_heat_carrying_phonons_scattering": 25, "tunnelling_percent_of_conductivity": 29}, "ground_state": {"method": "r²SCAN", "program": "dft", "energy_above_hull_meV_per_atom": 13, "magnetic_order": "antiferromagnetic"}, "notes_on_the_results": {"notes": ["The force constants were fitted to the forces in 64 randomly displaced supercells, without the long-range forces of Born charges, which couldn't be calculated.", "The direction of the lowest principal value lies 8° from a.", "The forces are those of the antiferromagnetic state that was calculated, at 0 K. Its spins then have less symmetry than the crystal, so the fit averages the force constants over their domains, and misses the harmonic forces by 1.4%. Heat that the spins carry is left out, and so is their scattering of phonons. That scattering would lower the lattice's part, above all where the spins are disordered. In our test at 300 K, MnF₂, MnO and MnTe, and NiO and Fe₂O₃ with a U, came out at 0.7 to 1.4 times their measured conductivities, but Cr₂O₃ at 3.4 times.", "The conductivity would be 27% higher without four-phonon scattering, and 1% lower in the relaxation-time approximation.", "Our own correction for the longest sound waves, which phono3py's mesh samples poorly, gives 8% of the conductivity.", "The grains' walls are taken to scatter every phonon. The conductivity in grains includes 0.40 W/(m K) of tunnelling, which was calculated again with the walls' scattering added to the modes' widths. The values by axis within one grain include tunnelling.", "Tunnelling isn't calculated again for the mean values without four-phonon scattering and with one isotope of each element, but is held at 0.40 W/(m K).", "By the fitted force constants, the lowest optical mode at Γ is 117 cm⁻¹, moving the atoms mostly along b, with 70% of its kinetic energy on Sr and 29% on O (29% on O2); and the lowest mode of the waves that double the cell, at the zone-boundary point q = (1, 0, 0), is 46 cm⁻¹, with 66% of its kinetic energy on Sr and 34% on O (27% on O2). A mode can be low because its atoms are heavy, so these shares needn't show which atom is held most loosely.", "At 600 K its phonons are strongly damped. Heat then also shifts their frequencies, which is left out, and can change the value by a third or more.", "A separate calculation of its harmonic spectrum, by frozen waves, found no imaginary mode at its own wavevectors.", "The remaining notes are on the crystal's structure and ground state.", "Without a U, the gap in r²SCAN of a compound with moments on an open d shell can be several times too narrow."]}, "run_times": {"this_property": ["Drawing of randomly displaced supercells: 2 s on 4 vCPUs (Intel Xeon).", "r²SCAN single point, 68 runs (spin-polarised): from 11 s (66 atoms, 2×2×2 k-mesh) to 69 s (110 atoms, 12 k-points) on 16 vCPUs (AMD EPYC), summing to 37 min.", "PBEsol+U single point, 4 runs (22 atoms, spin-polarised): from 8 s (18 k-points, light settings) to 19 s (36 k-points) on 4 vCPUs (AMD EPYC), summing to 52 s.", "PBEsol+U single point, 2 runs (22 atoms, 144 k-points, spin-polarised): 17 to 19 s each on 16 vCPUs (AMD EPYC).", "PBEsol+U search for the lowest filling of the orbitals, 2 runs (22 atoms, 12 k-points, spin-polarised, light settings): 12 to 16 s each on 4 vCPUs (AMD EPYC).", "PBEsol+U relaxation (22 atoms, 72 k-points, spin-polarised, 7 steps): 19 s on 16 vCPUs (AMD EPYC).", "PBEsol+U single point with band energies, 3 runs (22 atoms, 144 k-points, spin-polarised): from 13 s (bands at 15 k-points) to 46 s (bands at 275 k-points) on 16 vCPUs (AMD EPYC), summing to 85 s.", "PBEsol+U DFPT permittivity and Born charges with their ground state (22 atoms, 144 k-points, 864-point k-mesh for the field's response in a reduced basis, spin-polarised): 9.5 min on 32 vCPUs (Intel Xeon).", "PBEsol+U DFPT permittivity and Born charges with their ground state, out of memory (22 atoms, 576 k-points, spin-polarised): 44 min on 32 vCPUs (AMD EPYC).", "phono3py and FourPhonon, phonon Boltzmann transport with three-phonon scattering and randomly sampled four-phonon processes, after a fit of force constants to given forces (11 atoms, 810 three-phonon q-points): 5.2 min on 16 vCPUs (Intel Xeon).", "Together these used 41 vCPU-hours."]}}